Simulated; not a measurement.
{"formula": "Ba6Bi2SbN", "space_group": "P2_1/c", "property": "relaxed structure and formation energy", "method": {"name": "r²SCAN+rVV10", "program": "dft"}, "notes": ["A learned potential took the relaxation's first steps, and DFT finished it. No distortion of lower symmetry was looked for, except any that an order of spins or orbitals brings, so the crystal may be unstable against one.", "The values with spin–orbit coupling rest on a further run, with no atom moved. All the others leave it out.", "The hull is built from a list of measured and predicted phases of these elements, in the same method. Most of those were relaxed by a learned potential and then loosely by DFT, which in a few left the potential's cell as it was.", "Without spin–orbit coupling, which lowers free atoms of Tl, Pb, Bi and Po, the cohesive energy is too high.", "A label such as Ba1 counts that element's sites, in the structure's order.", "The formation energy is relative to bcc Ba, rhombohedral Bi, rhombohedral Sb and N₂ molecules.", "Our list of phases has no other structure of this formula, so none was compared.", "Without spin–orbit coupling, a narrow gap in r²SCAN+rVV10 of a compound of Sb, Te, Hg or Tl can be too wide as well as too narrow."], "values": {"formation_energy_eV_per_atom": -1.036, "energy_above_hull_meV_per_atom": 126, "cohesive_energy_eV_per_atom": 3.64, "band_gap_eV": 0.79, "gap_is_direct": false, "least_direct_gap_eV": 0.84, "density_g_per_cm3": 5.59, "volume_Å3_per_atom": 40.91, "magnetic_order": "none", "formation_energy_with_spin_orbit_eV_per_atom": -1.032, "band_gap_with_spin_orbit_eV": 0.71, "least_direct_gap_with_spin_orbit_eV": 0.74, "dimensions_of_bonding": 3, "is_polar": false, "nearest_neighbours_Å": {"Ba–N": 2.79, "Ba–Sb": 3.34, "Ba–Bi": 3.5}, "neighbours": {"Ba1": "1 N at 2.79 Å, 1 Sb at 3.34 Å and 2 Bi at 3.53 and 3.55 Å [BaNSbBi₂, with angles of 87 to 146°]", "Ba2": "1 N at 2.79 Å, 1 Sb at 3.39 Å, 3 Bi (1 at 3.50, 1 at 3.86 and 1 at 4.11 Å) and 4 Ba at 3.91 to 4.07 Å", "Ba3": "1 N at 2.88 Å, 1 Sb at 3.34 Å, 3 Bi (1 at 3.56, 1 at 3.84 and 1 at 4.09 Å) and 4 Ba (2 at 3.95, 1 at 4.06 and 1 at 4.07 Å)", "Bi": "8 Ba at 3.50 to 4.11 Å [1 more Ba at 4.75 Å]", "Sb": "6 Ba (4 at 3.34 and 2 at 3.39 Å) [octahedron, angles 87 to 93°]", "N": "6 Ba (4 at 2.79 and 2 at 2.88 Å) [NBa₆ octahedron]"}, "lowest_mixture_of_other_formulas": [{"formula": "Ba3BiN", "space_group": "P6_3/mmc", "share_of_atoms": 0.5, "formation_energy_eV_per_atom": -1.087, "structure_is_from": "the Materials Project"}, {"formula": "Ba3Bi2", "space_group": "I-42d", "share_of_atoms": 0.25, "formation_energy_eV_per_atom": -1.177, "structure_is_by_analogy": true}, {"formula": "Ba3Sb2", "space_group": "Pnma", "share_of_atoms": 0.25, "formation_energy_eV_per_atom": -1.299, "structure_is_from": "our own calculations"}], "energy_above_that_mixture_meV_per_atom": 126}, "structure": {"cell": {"a": 8.05, "b": 8.669, "c": 14.184, "beta": 124.24}, "sites": [["Ba", "4e", 0.1735, 0.0397, 0.275], ["Ba", "4e", 0.2651, 0.6713, 0.0498], ["Ba", "4e", 0.3906, 0.2153, 0.0563], ["Bi", "4e", 0.2744, 0.0718, 0.7501], ["Sb", "2a", 0, 0, 0], ["N", "2d", 0.5, 0, 0.5]], "relaxed_in": "r²SCAN+rVV10", "before_relaxation": {"source": "a calculated one from the Alexandria database", "space_group": "P2_1/c", "cell": {"a": 8.169, "b": 8.807, "c": 14.392, "beta": 124.47}, "sites": [["Ba", "4e", 0.1685, 0.0429, 0.2741], ["Ba", "4e", 0.2651, 0.6713, 0.0508], ["Ba", "4e", 0.3918, 0.2142, 0.0588], ["Bi", "4e", 0.2749, 0.0737, 0.7495], ["Sb", "2a", 0, 0, 0], ["N", "2d", 0.5, 0, 0.5]]}}, "notes_on_the_results": {"notes": ["No moments survive from a start with parallel spins.", "The band gap is indirect, from the zone-boundary point k = (0.5, 0.5, −0.5) to Γ. The least direct gap lies at Γ. Here k is in the reciprocal axes of the conventional cell.", "Spin–orbit coupling changes the gap by at most a third, and on average narrows the direct gaps by under a third of the least one, so the bands are taken not to be inverted by it."], "on_the_method": {"known_error": "On compounds with a large volume per atom in our tests, it missed measured formation enthalpies by 0.06 eV per atom and volumes by 1.7% on average. Its competing phases and elements may have used any of our builds. Put on one zero, their energies agreed within 0.13 meV per atom in nine of ten, but about one magnetic run in fifty ended in another state."}}, "run_times": {"relaxation_and_ground_state": ["The learned potential PET-MAD, first guess at the structure, which DFT may not use (20 atoms): 19 s on 4 vCPUs (AMD EPYC).", "r²SCAN+rVV10 single point (20 atoms, 12 k-points, spin-polarised): 12 s on 16 vCPUs (AMD EPYC).", "r²SCAN+rVV10 single point (20 atoms, 18 k-points): 18 s on 4 vCPUs (AMD EPYC).", "r²SCAN+rVV10 relaxation, 2 runs (20 atoms): 23 s (60 k-points, 2 steps) and 27 s (24 k-points, 7 steps) on 16 vCPUs (AMD EPYC).", "r²SCAN+rVV10 single point with band energies, 3 runs (20 atoms, 36 k-points): from 20 s (bands at 15 k-points) to 39 s (bands at 85 k-points) on 16 vCPUs (AMD EPYC), summing to 91 s.", "r²SCAN+rVV10+SOC single point with band energies, 2 runs (20 atoms, 18 k-points): 32 s (bands at 13 k-points) and 61 s (with a search for the band edges over many further k-points) on 16 vCPUs (AMD EPYC).", "Together these used 68 vCPU-minutes."]}}